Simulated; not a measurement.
{"step": "AlHF* → AlF* + H*", "face": "Ir(111)", "about": "Part of a network of reactions for the thermal atomic layer deposition of Ir on itself. The slab was cut from the crystal at rev-vdW-DF2's lattice (a = 3.859 Å), and is 11.1 Å thick, with its lowest 67% of atoms held. In rev-vdW-DF2's tests of this slab with Cl, CO and an adatom, a finer k-mesh than the energies' moved an energy of adsorption by up to 0.02 eV (1.0%), a wider cell (where the site was the same) by 0.05 eV (2.3%), and more held layers by 0.06 eV (2.9%), where the percentages are of those energies' mean size.", "method": "Plane-wave PAW DFT in our DFT code. rev-vdW-DF2 made the structures and vibrations, from starts that learned potentials proposed, and r²SCAN+rVV10, optB88-vdW and RPBE are single points on those structures. optB88-vdW is close kin to rev-vdW-DF2, so their agreement shows little, and RPBE has no dispersion, so it binds large fragments too weakly. A star marks what is adsorbed. Each fragment is alone in its cell on a clean face, where a film that grows is crowded and rough. Energies are electronic, with no zero-point energy unless they say so. The slab is Ir96, with its lowest 64 atoms held, in a cell of 1.03 nm² by 27.5 Å, with a dipole correction. Its k-mesh is 2×2 shifted for structures and 3×3 shifted for energies, which are extrapolated from a Gaussian smearing of 0.2 eV. Each energy had a search for lower electronic states. rev-vdW-DF2's also tested for a magnet, and the other methods have spin only where it found one. Wavenumbers are with the slab held still, so by the reduced mass the stretch of a bond to one of its atoms is too low, by up to about half where that atom is much the lighter. Reactants and products are each at their lowest found, and apart, from runs that aren't among those timed here. Atoms count as bonded within 1.22 times the sum of their covalent radii plus 0.1 Å, and hollows of different stacking aren't told apart.", "search": "The learned potential PET-MAD began 18 scans and 40 guesses with the bonds half made, and refined the lowest, which it also tried at 24 other places. Another learned potential climbed from 32 copies of the lowest tops. DFT tried 2 of the lowest paths, and a lower one may exist. Moves between sites and conformers are taken to be faster than the step. One calculator jumped between all these structures, which is the likely cause of any warning on its trajectory's energy.", "known_errors": ["Against 15 barriers of small molecules on Ru, Rh, Ir and NiAl, derived from measurements (three are those of functionals that match molecular beams, one of them RPBE), the mean absolute error was 0.41 eV (46% of the mean size) in rev-vdW-DF2, 0.50 (55%) in r²SCAN+rVV10, 0.35 (39%) in optB88-vdW and 0.16 (18%) in RPBE. On average rev-vdW-DF2 put the 7 from the gas 0.56 eV (77%) too low, the 5 splittings on the surface 0.29 eV (31%) too low and the 3 recombinations 0.28 eV (22%) too high. In rev-vdW-DF2, 29 differences between them of over 0.2 eV (0.87 on average) were 58% off, and 86% had the right sign. So rev-vdW-DF2 missed our pass mark (0.2 eV and 25%, with differences under 50% off and 85% right in sign). RPBE met it. Trends between faces are barely tested. No measured case had a halogen, a precursor or a large ligand, or was on Mo or a silicide.", "In all 26 whole reactions that were checked against tabulated enthalpies (of metal halides, carbonyls and RuO₄), all four methods put the way from the gaseous precursor to the film too far uphill, by a mean 1.6 to 1.9 eV a molecule (47% to 57% of the mean size). Their spread doesn't show this error, and how it's shared among the steps is unknown.", "A random 162 steps were searched again on PET-MAD alone, about three times as hard and from another seed. In rev-vdW-DF2 its top was over 0.1 eV lower (about 14% of a typical barrier) in 24, and that much higher in 11. Only 10 of the lower ones were converged saddles that lead to the products, and those were at most 0.5 eV lower.", "As a test of the program alone, VASP made r²SCAN+rVV10 single points on the same structures for 1099 steps of smaller fragments without spin. Its barriers differed from our DFT code's by a mean 0.004 eV (0.6% of their mean size), and by at most 0.03."], "outcome": "In DFT a rough band between a minimum of the reactants and one of the products showed no saddle above both, so the top is the highest minimum on it.", "top_above_the_reactants_eV": {"rev-vdW-DF2": 0.16, "r²SCAN+rVV10": 0.19, "optB88-vdW": 0.2, "RPBE": 0.19, "range": "0.04 eV, 22% of their mean size (0.04 eV without RPBE)"}, "reaction_energy_eV": {"rev-vdW-DF2": 0.08, "r²SCAN+rVV10": 0.12, "optB88-vdW": 0.07, "RPBE": 0.09, "range": "0.05 eV, of values near zero (0.05 eV without RPBE)", "signs": "agree"}, "rates": {"about": "By transition-state theory, at kT/h over the highest in free energy of the top and the two sides, with no tunnelling, diffusion or count of equivalent paths. Where two fragments meet, a constant is per site, and is to be multiplied by both coverages. The adsorbate's atoms vibrate harmonically on a rigid slab, with imaginary modes and those under 50 cm⁻¹ raised to that, which understates the entropy of what is loosely bound.", "°C": [200, 300, 400], "forward": {"rev-vdW-DF2_zero_point_change_to_the_top_eV": -0.06, "rev-vdW-DF2_prefactor_over_the_top_at_300_°C_per_s": "1.9e+13", "log10_rate_constant_per_s": {"rev-vdW-DF2": [12.0, 12.3, 12.6], "r²SCAN+rVV10": [11.7, 12.1, 12.3], "optB88-vdW": [11.6, 12.0, 12.3], "RPBE": [11.7, 12.1, 12.4], "range": [0.4, 0.3, 0.3], "range_without_RPBE": [0.4, 0.3, 0.3]}}, "backward": {"rev-vdW-DF2_zero_point_change_to_the_top_eV": -0.05, "rev-vdW-DF2_prefactor_over_the_top_at_300_°C_per_s": "1.1e+13", "log10_rate_constant_per_s": {"rev-vdW-DF2": [12.5, 12.7, 12.8], "r²SCAN+rVV10": [12.7, 12.8, 12.9], "optB88-vdW": [12.0, 12.3, 12.5], "RPBE": [12.4, 12.5, 12.7], "range": [0.7, 0.5, 0.4], "range_without_RPBE": [0.7, 0.5, 0.4]}}}, "in_rev-vdW-DF2": {"apart": {"AlHF*": "Al to 3 Ir; H to 1 Ir", "AlF*": "Al to 3 Ir", "H*": "H to 1 Ir"}, "along_the_path": {"before": {"eV_against_the_top_on_the_structures_mesh": -0.15, "parting_Al1–H3_Å": 2.14, "bonded": "Al to 3 Ir; H to 1 Ir"}, "top": {"eV_against_the_top_on_the_structures_mesh": 0.0, "parting_Al1–H3_Å": 3.24, "bonded": "Al to 3 Ir; H to 2 Ir"}, "after": {"eV_against_the_top_on_the_structures_mesh": 0.0, "parting_Al1–H3_Å": 3.24, "bonded": "Al to 3 Ir; H to 2 Ir"}}, "at_the_top": {"bonds_to_the_slab_Å": {"Al1–Ir(s)": [2.49, 2.49, 2.5], "H3–Ir(s)": [1.79, 1.98]}, "own_bonds_Å": {"Al1–F2": 1.65}, "bader_charge_e": 1.16, "bader_charges_e": {"Al1": 2.15, "F2": -0.87, "H3": -0.12}, "work_function_eV": {"clean": 5.75, "with_it": 6.03}, "d_band_centre_of_the_bonded_atoms_when_clean_eV": -2.13, "largest_move_of_a_slab_atom_Å": 0.09, "wavenumbers_cm-1": "82 84 174 177 263 353 475 848 1303", "structure_Å": "Al1 0.00 0.00 1.94; F2 0.00 -0.03 3.60; H3 -0.03 3.13 1.12; Ir(s) 1.42 -0.76 0.04; Ir(s) -0.01 1.67 0.08; Ir(s) -1.43 -0.75 0.04; Ir(s) -1.40 4.03 0.02"}}, "doubts": ["Some of these results are doubtful; see the notes after them."], "notes_on_the_results": {"doubts": ["AlHF* is 1.43 eV higher in rev-vdW-DF2 in the lowest pose found with no bond past the usual limit."]}, "run_times": ["a search for a fragment's poses with the learned potential PET-MAD (99 atoms): 218 s on 16 vCPUs (Intel Xeon).", "a search for a step's saddles with the learned potential PET-MAD (99 atoms): 1,013 s on 16 vCPUs (Intel Xeon).", "rev-vdW-DF2 search for a saddle and its ends in our DFT code, with the learned potential PET-MAD choosing the steps (99 atoms): 7,204 s on 16 vCPUs (Intel Xeon).", "rev-vdW-DF2 relaxation of a slab in our DFT code (96 atoms): 58 s on 16 vCPUs (AMD EPYC).", "rev-vdW-DF2 single point on a slab in our DFT code, with a search for lower electronic states, 3 runs (96 to 99 atoms): 30 to 611 s each on 16 vCPUs (AMD EPYC, Intel Xeon).", "r²SCAN+rVV10 single point on a slab in our DFT code, with a search for lower electronic states, 2 runs (96 to 99 atoms): 206 to 244 s each on 16 vCPUs (AMD EPYC).", "optB88-vdW single point on a slab in our DFT code, with a search for lower electronic states, 2 runs (96 to 99 atoms): 52 to 99 s each on 16 vCPUs (AMD EPYC, Intel Xeon).", "RPBE single point on a slab in our DFT code, with a search for lower electronic states, 2 runs (96 to 99 atoms): 39 to 168 s each on 16 vCPUs (AMD EPYC, Intel Xeon).", "searches for saddles and their ends with a learned potential, and not DFT (99 atoms): 19 s on one shared H100.", "rev-vdW-DF2 force constants of an adsorbate by finite differences in our DFT code (99 atoms): 1,189 s on 16 vCPUs (Intel Xeon)."]}